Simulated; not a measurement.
{"film": "amorphous InGaZnO₄", "defect": "one F in place of an O", "series": "F atoms in place of O in amorphous InGaZnO₄, from site to site", "method": "Plane-wave PAW DFT in our DFT code, at the one k-point (¼, ¼, ¼) and at the film's own fixed lattice. r²SCAN found the structures, with the middle of a smooth cutoff at 330 eV in the searches and then at 540 eV. HSE06, DD-PBE0 and HISS are single points at those structures, at 510 eV. DD-PBE0 has 1/ε∞ = 0.276 of exact exchange, by the film's calculated ε∞, and HISS is a double range-separated hybrid. An even number of electrons was relaxed without spin, and then tested for a lower magnetic state in r²SCAN, but not in the hybrids. \"HSE06, relaxed\" is no single point, but has each structure converged again in HSE06. At each charge DFT relaxed starting structures about the site. Where a first round of those gave a form of the wanted sort, with an even number of electrons, a learned potential proposed more. The lowest form of that sort was taken, which needn't be the lowest in the cell. Where hops were searched, it then settled, step by step, into any lower minimum that it reaches with its charge kept, either over less than 0.2 eV or, if that minimum is no hop away, by a way no higher than its lowest hop. The film wasn't annealed about it. At +1 it's the ion F⁻ at the chosen O's site, or within 2.5 Å of it. At −1, r²SCAN searched for a form that traps two further electrons on metals, of which one lies within 4.2 Å of that site or of the ion. Where there is none, or the level (+1/−1) lies over the conduction edge, it's a shallow donor as far as this search shows, and any such trap is at most metastable. Its starts had the ion at or beside its site, so that form and level are for an ion that has had no time to diffuse away. Parting into a neutral vacancy and a distant ion is often lower, and is estimated apart, where both were calculated. That adds the vacancy's formation energy to that of the added ion that is its cell's lowest in r²SCAN, with no interaction or barrier. Charge 0 wasn't searched, since all three traps of one electron that we tested gave it to the band in a larger cell. A formation energy has the Fermi level at the same method's conduction edge, counts F from ½F₂ and O from ½O₂ at rest, and has Kumagai and Oba's correction for a charge's images. A level (q/q′) is the Fermi level at which those charges' lowest forms tie. Unless they say otherwise, levels are counted from the same method's conduction edge in the perfect cell, with its atoms at rest, so a positive one is in the band. The valence edge is that cell's highest filled level, and a level under it means that the holes would rather be in the band. Two charges' forms may lie at different places, and what is calculated from both then includes the energy of that move. The edges are from a 2×2×2 mesh through Γ. Electrons that spread over more than a quarter of the atoms are the band's, and give no value. Atoms' charges and spins, lengths and harmonic wavenumbers are r²SCAN's, the last with all but the defect's own atoms held. A free energy adds the ideal gases, those atoms' modes and an O₂'s spin states, less the chosen O's three modes for each O of the film that those atoms include or replace, and no other change in the film's vibrations or edges. To see whether the glass itself had relaxed, each of r²SCAN's forms was undone and relaxed, which can miss a gain. A form one hop away wasn't, and may include one. It's the end of a hop that was recorded, and others may end lower. In, Ga and Zn count as bonded to O, F or N within 2.65, 2.35 and 2.5 Å, and to Cl within 0.35 more. Two anions are bonded within 2.1 Å, or 2.3 with Cl. A metal's count of O leaves out an added O₂. Its bond to O is broken or made if it passes that length by 0.15 Å on both sides. Coordinates are in Å from the middle of the defect's anions, or from the O that has most of a lone hole, as are a form's distances to the chosen site and to other forms. The film's change leaves out any atom that is added or taken out, with its bonds.", "film's_making": "The film is modelled by 8 cubic, periodic and stoichiometric cells of 168 atoms, with no surface and no hydrogen of their own. A learned potential cooled each from a melt, at 10 K/ps from 1,900 to 700 K, at no pressure. r²SCAN relaxed the cells to zero pressure, though a cube keeps a shear stress of about 1 GPa, and aged them: it put a vacancy (neutral, and +2) or a proton at each O, or a hydride beside each metal atom, relaxed, undid that and relaxed again, and kept any form that was over 0.04 eV lower with no O–O or metal–metal bond. A wider search can still find lower ones. A sputtered or ALD film isn't made so, and its structure may differ.", "known_errors": "At 30 sites of ten such defects in three compositions, r²SCAN's search was repeated with up to twice the starts and other random shakes. Of their 55 forms, 51 kept their energy within 0.05 eV. The other four differed by 0.3 to 0.5 eV (20 to 35% of r²SCAN's mean gap), two each way, so a search can miss a lower form. The two that fell were among the five traps beside F or Cl, so the level (+1/−1) may well be too high, there by 0.15 eV. In cells four times as large, relaxed again in r²SCAN at the lower cutoff and with no new search, 55 formation energies moved by 0.13 eV, and 39 levels by 0.12 (root mean squares; both about 9% of that gap). Those of charged added O, of two holes and of two trapped electrons moved by up to 0.5. At the same structures, 16 r²SCAN levels differed in VASP by 0.04 eV, and 47 formation energies by 0.08 (root mean squares; 3 and 6% of that gap). From each method's conduction edge, 27 two-electron levels of added O, and of N, F or Cl in an O's place, lay on average 0.60 eV higher in r²SCAN than in the RPA with G₀W₀'s edge, and 0.42 higher in HSE06 (20 and 14% of G₀W₀'s gap). DD-PBE0's and HISS's differed from the RPA's by 2 and 4% of it (root mean squares).", "lab_check": "No energy or level of this defect in an amorphous film was compared with a measurement, so those and their trends with composition are unchecked. In crystals, the enthalpies of making ZnF₂ and GaF₃ from their metals' oxides and F₂, with O₂ given off, were compared with measured ones, at 298 K and with r²SCAN's harmonic modes. HSE06's were 2.5% off (0.05 eV for each F; a root mean square), within our bar of 0.2 eV, r²SCAN's and DD-PBE0's 3%, and HISS's 6%. In crystalline In₂O₃ and ZnO, r²SCAN's search found no form that traps further electrons. That agrees with measured films of In₂O₃ and (Mg,Zn)O, in which F is a shallow donor, though most of their F gives no carrier. HSE06's gap of amorphous InGaZnO₄ is 21% under measured ones, and DD-PBE0's and HISS's are 8 to 9% over.", "cell": {"atoms": "In24 Ga24 Zn24 O96", "side_Å": 12.93, "film's_density_g/cm³": 5.84}, "site": "cell 1, site 98 (InGaZn), an O that was chosen at random, apart from its cell's others", "that_O_in_the_perfect_film": {"its_metals_(and_how_many_O_each_has)": "Ga at 1.89 Å (5 O), Zn at 1.95 Å (4 O), In at 2.12 Å (6 O)", "Bader_charge_e": -1.3, "electron's_potential_energy_over_the_mean_at_O_eV": -0.01, "atoms_within_3.5_Å_of_it_xyz": "O 0.00 0.00 0.00; Ga -0.09 0.82 -1.70; Zn 1.59 0.24 1.09; In -0.65 -1.99 -0.35; Ga -2.03 0.23 1.20; O -0.87 -1.00 -2.36; O 0.70 2.53 -0.74; O -2.63 -0.83 -0.17; O -1.81 2.05 0.90; Ga -0.11 2.82 0.89; O -1.15 -0.31 2.75; O 0.94 1.90 2.13; O -1.78 1.62 -1.93; O 3.03 0.86 -0.05; O 1.20 -2.82 -0.74; O 2.10 -1.11 2.34"}, "cell's_gap_eV": {"r²SCAN": 1.29, "HSE06": 2.4, "DD-PBE0": 3.35, "HISS": 3.29, "HSE06, relaxed": 2.44}, "calculated_static_permittivity_in_the_correction": 13.1, "charges": [{"charge": "+1", "starting_structures": "23", "it_is": "a fluoride ion", "its_anions": [{"atom": "F", "its_metals_(and_how_many_O_each_has)": "Ga at 2.02 Å (4 O), Zn at 2.07 Å (3 O), In at 2.24 Å (5 O)", "Bader_charge_e": -0.79}], "from_the_chosen_site_Å": 0.23, "film's_change": {"furthest_move": "Zn by 0.75 Å", "move_over_0.5_Å": "1 Zn", "bonds_broken": "2 Zn–O", "bonds_made": "1 Zn–O"}, "atoms_within_3.5_Å_xyz": "F 0.00 0.00 0.00; Ga -0.29 0.82 -1.82; Zn 1.55 0.34 1.32; In -0.90 -2.03 -0.24; O 0.46 2.44 -0.74; O -0.93 -0.96 -2.23; Ga -2.38 0.24 1.44; O -2.69 -0.93 0.12; Ga -0.33 2.79 0.91; O -2.00 1.97 0.92; O 2.82 0.94 0.04; O 0.70 1.91 2.18; O 0.99 -2.75 -0.61; O -1.97 1.66 -1.90; O -1.39 -0.26 2.91; O 1.88 -1.14 2.41", "its_own_atoms'_wavenumbers_cm⁻¹": [392, 312, 192], "formation_energy_eV": {"r²SCAN": -1.08, "HSE06": -0.87, "DD-PBE0": -0.48, "HISS": -0.57, "HSE06, relaxed": -0.84}, "of_which_the_images'_correction_in_r²SCAN_eV": 0.1, "to_add_for_a_free_energy_eV": {"against": "1 bar of F₂ and 0.2 bar of O₂", "100 °C": -0.07, "250 °C": -0.09, "400 °C": -0.12}}, {"charge": "−1", "starting_structures": "42, of which 31 shared their charge with a band, or had no bond to hold it", "it_is": "a fluoride ion, with two electrons trapped near it", "its_anions": [{"atom": "F", "its_metals_(and_how_many_O_each_has)": "Zn at 1.99 Å (2 O), In at 2.15 Å (5 O)", "Bader_charge_e": -0.8}], "trapped_electrons": {"of_the_highest_filled_level": "In with 5 O has 13% (and gains 0.67 e), Ga with 3 O has 8% (and gains 0.36 e), Zn with 2 O has 8% (and gains 0.20 e)", "closest_of_those_metals": "In–Zn at 2.69 Å, against 3.25 in the perfect film"}, "from_the_chosen_site_Å": 0.43, "film's_change": {"furthest_move": "O by 2.55 Å", "move_over_0.5_Å": "3 O, 1 Zn and 1 In", "bonds_broken": "1 Ga–O and 3 Zn–O", "bonds_made": "3 Ga–O and 1 Zn–O"}, "atoms_within_3.5_Å_xyz": "F 0.00 0.00 0.00; Zn 1.60 0.50 1.07; In -0.99 -1.86 -0.43; Ga -0.46 0.92 -2.25; O 0.28 2.30 -1.25; Ga -2.43 0.45 1.18; O -0.97 -0.85 -2.45; O 0.62 1.96 2.00; O -2.77 -0.74 -0.12; O 0.84 -2.66 -0.94; O -1.93 2.14 0.64; Ga -0.11 2.90 0.54; O 1.84 -1.00 2.17; O -1.56 -0.13 2.71; O -0.46 -2.87 1.57", "its_own_atoms'_wavenumbers_cm⁻¹": [424, 256, 156], "trapped_electrons'_Kohn–Sham_level_from_the_conduction_edge_eV": {"r²SCAN": -0.82, "HSE06": -1.56, "DD-PBE0": -2.44, "HISS": -2.21}, "formation_energy_eV": {"r²SCAN": 1.84, "HSE06": 1.8, "DD-PBE0": 1.45, "HISS": 1.8}, "of_which_the_images'_correction_in_r²SCAN_eV": 0.06, "to_add_for_a_free_energy_eV": {"against": "1 bar of F₂ and 0.2 bar of O₂", "100 °C": -0.08}}], "between_the_charges'_forms_in_r²SCAN_Å": {"+1 and −1": 0.3}, "levels_from_the_conduction_edge_eV": {"(+1/−1)": {"r²SCAN": 1.46, "HSE06": 1.34, "DD-PBE0": 0.97, "HISS": 1.18}}, "stablest_of_these_charges_at_the_conduction_edge,_before_any_hop": {"r²SCAN": "+1", "HSE06": "+1", "DD-PBE0": "+1", "HISS": "+1"}, "those_methods_agree_on_it": true, "formation_energy_of_this_site's_bare_vacancy,_before_any_settling_elsewhere,_by_charge_eV": {"+2": {"r²SCAN": 3.83, "HSE06": 4.06, "DD-PBE0": 4.92, "HISS": 5.14, "HSE06, relaxed": 4.11}, "0": {"r²SCAN": 4.17, "HSE06": 4.0, "DD-PBE0": 4.08, "HISS": 4.52, "HSE06, relaxed": 3.99}}, "energy_of_filling_it_from_½F₂,_with_electrons_at_the_conduction_edge_eV": {"from charge 0 to +1": {"r²SCAN": -5.25, "HSE06": -4.87, "DD-PBE0": -4.56, "HISS": -5.09, "HSE06, relaxed": -4.83}, "from charge +2 to +1": {"r²SCAN": -4.9, "HSE06": -4.93, "DD-PBE0": -5.4, "HISS": -5.71, "HSE06, relaxed": -4.94}}, "if_it_parts_into_that_vacancy_and_a_distant_ion": {"added_ions_compared_in_this_cell": 4, "formation_energy_of_the_lowest_at_−1_eV": {"r²SCAN": -3.34, "HSE06": -3.35, "DD-PBE0": -3.8, "HISS": -4.0, "HSE06, relaxed": -3.39}, "its_sum_with_the_neutral_vacancy's_eV": {"r²SCAN": 0.84, "HSE06": 0.65, "DD-PBE0": 0.27, "HISS": 0.52, "HSE06, relaxed": 0.61}, "that_sum_over_the_searched_form_at_−1_eV": {"r²SCAN": -1.0, "HSE06": -1.15, "DD-PBE0": -1.18, "HISS": -1.28}, "level_(+1/−1)_with_that_sum,_from_the_conduction_edge_eV": {"r²SCAN": 0.96, "HSE06": 0.76, "DD-PBE0": 0.38, "HISS": 0.54, "HSE06, relaxed": 0.72}}, "notes": ["At charge −1, relaxing in HSE06 led to another structure, with a move of 0.7 Å, so that has no value.", "In r²SCAN, HSE06, DD-PBE0 and HISS it's a shallow donor here, unless the ion can leave its site behind, and this form at −1 is at most metastable."], "note_on_the_runs": "A run of rough relaxations has up to four, with the time of all and the steps of the longest.", "run_times": ["rough r²SCAN relaxations of a search, in our DFT code, 28 runs (168 atoms): 51 to 3,364 s each on 4 vCPUs (AMD EPYC, Intel Xeon).", "relaxations with a learned potential, and not DFT (168 atoms): 7 s on one shared H100.", "r²SCAN relaxation and single point, in our DFT code, 5 runs (168 atoms): 199 to 497 s each on 8 vCPUs (AMD EPYC, Intel Xeon).", "single points in HSE06, DD-PBE0, HISS, with the search for lower states, in our DFT code, 2 runs (168 atoms): 56 to 73 s each on one H100.", "HSE06 relaxation and single point, in our DFT code, 2 runs (168 atoms): 27 to 31 s each on one H100.", "r²SCAN force constants by finite differences, in our DFT code, 3 runs (168 atoms): 204 to 254 s each on 8 vCPUs (AMD EPYC, Intel Xeon).", "the molecule F₂ in each method, with its modes, in our DFT code (2 atoms): 120 s on 8 vCPUs (AMD EPYC).", "the molecule O₂ in each method, in our DFT code (2 atoms): 231 s on 8 vCPUs (AMD EPYC).", "single points in HSE06, DD-PBE0, HISS, with the search for lower states, in our DFT code (168 atoms): 60 s on one H200.", "HSE06 relaxation and single point, in our DFT code (168 atoms): 20 s on one H200.", "single points in r²SCAN, HSE06, DD-PBE0, HISS, with the search for lower states, in our DFT code (168 atoms): 117 s on one H200.", "single points in HSE06, with the search for lower states, in our DFT code (168 atoms): 53 s on one H200."]}